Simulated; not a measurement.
{"formula": "CaSnS3", "space_group": "R-3", "property": "elastic stiffness", "method": {"name": "r²SCAN, from the stresses under strains of about 1% with the atoms relaxed, at 0 K", "program": "dft", "known_error": "In our tests of r²SCAN on semiconductors and insulators without moments, the bulk modulus was typically 6% from the measured one (167 crystals), and the shear modulus 4%, mostly too high (57)."}, "notes": ["The constants are the independent ones, in Voigt's notation, with x along a and y in the plane of a and b.", "The first three moduli are a polycrystal's, as Hill's means of Reuss's and Voigt's bounds, and they give the sound speeds and the Debye temperature. The hydrostatic bulk modulus is a single crystal's, in the limit of zero pressure. The minimum conductivity is Cahill's estimate of what vibrations alone would carry in the same solid fully disordered, at high temperature, and isn't the crystal's.", "An elastically stable crystal can still have unstable vibrations.", "The values leave out spin–orbit coupling.", "The remaining notes are on the crystal's structure and ground state.", "The gap in r²SCAN is typically 20 to 30% too narrow, by our tests."], "structure": {"cell": {"a": 6.68, "c": 18.642}, "sites": [["Ca", "6c", 0, 0, 0.1431], ["Sn", "6c", 0, 0, 0.3421], ["S", "18f", 0.0166, 0.3812, 0.9214]], "relaxed_in": "r²SCAN", "starting_structure": "a calculated one from the Open Quantum Materials Database"}, "values": {"bulk_modulus_GPa": 63.1, "shear_modulus_GPa": 25.7, "young_modulus_GPa": 67.8, "poisson_ratio": 0.32, "elastically_stable": true, "elastic_constants_GPa": {"C11": 107, "C12": 55.4, "C13": 40.6, "C33": 88.1, "C44": 27.3, "C14": -1.0, "C15": 8.8}, "density_g_per_cm3": 3.53, "hydrostatic_bulk_modulus_GPa": 62.4, "bulk_modulus_bounds_GPa": [62.4, 63.8], "shear_modulus_bounds_GPa": [24.4, 27.0], "universal_anisotropy_index": 0.57, "bulk_over_shear_modulus": 2.46, "young_moduli_along_x_y_z_GPa": [66.5, 66.5, 67.7], "linear_compressibilities_along_x_y_z_per_TPa": [4.33, 4.33, 7.36], "longitudinal_sound_speed_km_per_s": 5.25, "transverse_sound_speed_km_per_s": 2.7, "mean_sound_speed_km_per_s": 3.02, "debye_temperature_K": 312, "minimum_lattice_thermal_conductivity_W_per_m_K": 0.71}, "ground_state": {"method": "r²SCAN", "program": "dft", "energy_above_hull_meV_per_atom": 66, "magnetic_order": "none"}, "run_times": {"this_property": ["r²SCAN relaxation in a fixed cell for the elastic constants, 5 runs (10 atoms, 98 k-points): from 5 s (3 steps) to 15 s (4 steps) on 16 vCPUs (AMD EPYC), summing to 57 s."]}}